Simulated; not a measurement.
{"formula": "BaPd2As2", "space_group": "I4/mmm", "property": "relaxed structure and ground state", "method": {"name": "SCAN", "program": "VASP 6.6.1", "in_general": "The crystal is relaxed with density functional theory in VASP, a plane-wave PAW code, using SCAN, a meta-GGA functional, with spin. DFT starts from a learned potential's guess (PET-MAD or PET-OMat) where that lies near the starting structure, and from the starting structure too where the guess goes far. A few collinear magnetic orders are tried wherever a moment survives, and the relaxation keeps the starting symmetry unless such an order lowers it. All this is at 0 K, for perfectly ordered crystals, without zero-point energy, spin–orbit coupling, a Hubbard U or long-range dispersion forces. VASP gives the energies, forces and stresses, and our own optimiser moves the atoms and the cell, with the stress corrected for the finite cutoff."}, "structure": {"cell": {"a": 4.405, "c": 11.376}, "sites": [["Ba", "2a", 0, 0, 0], ["Pd", "4d", 0, 0.5, 0.25], ["As", "4e", 0, 0, 0.3549]], "relaxed_in": "SCAN", "starting_structure": "a calculated one from the Materials Project", "before_relaxation": {"space_group": "I4/mmm", "cell": {"a": 4.531, "c": 10.696}, "sites": [["Ba", "2a", 0, 0, 0], ["Pd", "4d", 0, 0.5, 0.25], ["As", "4e", 0, 0, 0.3681]]}}, "values": {"volume_Å3_per_atom": 22.07, "density_g_per_cm3": 7.52, "formation_energy_eV_per_atom": -0.848, "band_gap_eV": 0.0, "magnetic_order": "none"}, "notes_on_the_results": {"notes": ["Relaxed BaPd₂As₂: space group I4/mmm, 5 atoms in the primitive cell, 22.07 Å³ per atom, 7.52 g/cm³", "Neighbours: Ba has 8 As at 3.52 Å [distorted BaAs₈ cube; 2 more As at 4.04 Å]. Pd has 4 As at 2.50 Å [PdAs₄ tetrahedron, angles 103 to 123°]. As has 4 Pd at 2.50 Å and 4 Ba at 3.52 Å. The shortest Pd–Pd distance is 3.11 Å and Ba–Pd 3.60 Å.", "Formation energy: −0.848 eV per atom, from bcc Ba (space group Im-3m), fcc Pd (space group Fm-3m, ferromagnetic in SCAN, unlike the real metal) and grey As (space group R-3m).", "Magnetism: no moments. No lower state came from starting with parallel spins.", "Band gap (SCAN): none, so it is a metal. The density of states at the Fermi level, averaged over about 0.1 eV, is 0.59 per eV per atom."]}, "run_times": {"this_calculation": ["The learned potential PET-MAD, first guess at the structure, which DFT may not use (5 atoms): 16 s on 4 vCPUs (Intel Xeon).", "VASP, SCAN single point, 4 runs (5 atoms): from 57 s (75 k-points, spin-polarised, light settings) to 2.8 min (512 k-points) on 4 vCPUs (Intel Xeon), summing to 6.3 min.", "The learned potential PET-OMat, finite-difference Hessian to precondition DFT's relaxation, 2 runs (5 atoms): 8 to 12 s each on 4 vCPUs (AMD EPYC).", "VASP, SCAN relaxation (5 atoms, 200 k-points, 8 steps): 9.3 min on 4 vCPUs (Intel Xeon).", "VASP, SCAN relaxation (5 atoms, 512 k-points, 5 steps): 4.9 min on 16 vCPUs (AMD EPYC).", "VASP, SCAN single point with band energies (5 atoms, 400 k-points, bands at 111 k-points): 2.5 min on 16 vCPUs (Intel Xeon).", "Together these used 3.0 vCPU-hours."]}}